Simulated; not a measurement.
{"material": "amorphous WO₃", "nominal_atomic_percent": {"O": 75.0, "W": 25.0}, "how_its_cells_were_made": "The learned potential PET-MAD-S 1.6 cooled 6 melts of about 100 atoms (starting temperature 3800 to 4300 K) at 83 to 94 K/ps, with its pressure corrected to DFT's, to 45% of their starting temperature, and then to 300 K in a few ps. VASP, in r²SCAN+rVV10 without spin, then relaxed each glass's atoms and volume at 0 K. Springs kept the hot anions from pairing. So fast a quench leaves more disorder than a real glass has, and the composition may really crystallise or unmix.", "cell": "Number 5 of 6. One cell's values scatter about the glass's.", "atoms_in_the_cell": {"O": 75, "W": 25}, "structure": {"method": "A learned potential's quench, last relaxed in r²SCAN+rVV10 by our DFT code.", "cubic_cell_side_angstrom": 12.547, "positions_angstrom": {"O": [[9.83, 12.22, 8.65], [10.59, 4.38, 3.97], [8.33, 10.29, 9.87], [5.54, 10.43, 9.23], [4.61, 4.03, 3.85], [4.89, 2.14, 5.78], [5.19, 8.11, 10.65], [5.65, 12.24, 11.47], [6.44, 2.02, 3.7], [10.47, 9.71, 11.48], [2.93, 8.35, 8.67], [1.03, 2.74, 1.13], [0.5, 6.25, 0.04], [6.6, 3.83, 1.55], [1.81, 0.33, 6.12], [12.45, 2.28, 5.31], [1.1, 0.57, 8.58], [5.49, 4.34, 6.55], [5.4, 1.5, 1.12], [7.86, 1.02, 0.74], [9.42, 1.58, 6.91], [3.86, 1.14, 8.09], [1.61, 6.78, 10.25], [5.26, 8.58, 1.11], [1.61, 5.2, 2.43], [10.27, 7.76, 1.11], [9.23, 5.15, 1.65], [9.33, 10.32, 4.04], [7.66, 11.86, 6.74], [2.97, 3.62, 7.37], [8.77, 2.73, 2.54], [2.68, 9.28, 10.98], [5.8, 6.25, 12.22], [10.23, 2.16, 0.24], [3.58, 1.44, 11.33], [6.77, 6.49, 2.21], [4.3, 5.4, 1.49], [6.53, 2.06, 10.69], [6.86, 1.82, 7.7], [11.67, 4.49, 1.31], [11.68, 9.92, 2.35], [5.29, 3.54, 9.01], [7.37, 12.54, 9.5], [10.61, 9.53, 8.7], [9.05, 7.36, 3.41], [3.25, 7.13, 12.33], [7.86, 3.3, 5.58], [0.41, 9.06, 9.89], [11.53, 2.21, 2.66], [11.79, 0.13, 6.78], [6.7, 9.83, 11.75], [11.52, 12.04, 4.28], [6.73, 5.07, 4.23], [9.61, 12.31, 11.53], [1.75, 0.16, 0.86], [7.47, 4.65, 10.76], [7.94, 7.83, 0.36], [1.08, 0.66, 3.43], [11.62, 0.07, 1.15], [3.89, 11.29, 6.78], [4.97, 3.54, 11.97], [1.38, 10.55, 7.6], [9.43, 0.13, 2.53], [4.01, 5.72, 10.38], [0.07, 8.86, 0.01], [11.31, 6.92, 10.58], [11.81, 11.69, 10.01], [7.59, 4.51, 8.0], [8.8, 2.69, 9.13], [2.47, 4.54, 12.37], [10.21, 4.33, 6.93], [9.74, 10.7, 1.16], [4.48, 6.87, 3.87], [2.9, 11.33, 9.38], [11.44, 1.99, 9.19]], "W": [[2.8, 12.22, 7.68], [7.17, 3.48, 9.58], [0.57, 1.03, 1.72], [4.25, 5.14, 12.11], [0.23, 7.48, 11.19], [5.26, 5.63, 3.03], [11.87, 0.44, 8.66], [0.97, 4.67, 0.98], [10.15, 10.66, 9.86], [8.57, 6.77, 1.9], [8.85, 3.37, 7.16], [7.04, 2.24, 2.03], [10.96, 9.33, 0.71], [10.45, 3.62, 2.47], [6.63, 11.06, 10.35], [9.69, 0.55, 0.55], [10.38, 11.21, 3.07], [6.04, 3.54, 5.03], [8.13, 0.5, 7.84], [5.2, 1.46, 11.85], [1.9, 9.74, 9.11], [0.21, 0.63, 5.24], [4.47, 2.86, 7.48], [6.21, 8.09, 12.35], [3.41, 7.64, 10.66]]}}, "density": {"method": "The volume that VASP's r²SCAN+rVV10 gave after the learned potential's quench.", "known_error": "It was 4% from the measured density (root mean square) in 45 oxide glasses and dense films.", "caution": "Some of these results are doubtful; see the notes after them.", "g_per_cm3": 4.87, "notes_on_the_results": {"caution": ["In this cell, 16% of the volume lies over 2.2 Å from any atom, where silica's cells have under 10%. Such holes can put the density, the conductivity and the dielectric constants far under a dense film's."]}}, "thermal_conductivity": {"method": "Calculated by the harmonic theory of Allen and Feldman, in r²SCAN+rVV10 without spin, by our plane-wave PAW DFT code. That relaxed the cell's atoms again at its volume, to 0.003 eV/Å, and found its force constants by perturbation theory, at 500 eV and Γ. They were interpolated to 4×4×4 wavevectors, with the long-ranged forces of the Born charges. A mode's diffusivity sums its couplings to the others by the heat flux, and we gave that sum's delta function a Gaussian's standard deviation of 1.1 meV, which is four spacings of the lower half of the modes. The modes have Bose–Einstein statistics, and the structure is frozen at every temperature. Anharmonicity, the long free paths of sound waves, any electrons' heat and a film's interfaces are left out.", "known_error": "It usually reads low, and it failed its check on films. For about 55 bulk oxide glasses at room temperature, it gave a median 0.8 of the measured value, and 0.65 to 1.1 for eight in ten. About a quarter of those were measured as diffusivities, which we multiplied by our own heat capacities. For 19 oxide and nitride films the median was 0.8 too, but that range was 0.5 to 1.6, and it predicted the changes between one laboratory's films no better than assuming none. In–Zn and In–Ga–Zn oxides read 0.45 to 0.75, and no oxide of Hf or Zr could be checked. Other temperatures are nearly unchecked, and the cold values can be much lower still, as Si₃N₄'s was at 100 K.", "cautions": ["Some of these results are doubtful; see the notes after them."], "at_300_k_w_per_m_k": 0.302, "along_x_y_and_z_at_300_k_w_per_m_k": [0.291, 0.333, 0.282], "by_temperature_w_per_m_k": {"100 K": 0.163, "150 K": 0.213, "200 K": 0.251, "250 K": 0.28, "300 K": 0.302, "400 K": 0.334, "500 K": 0.353, "600 K": 0.365}, "notes_on_the_results": {"cautions": ["In this cell, some interpolated modes away from Γ are imaginary, and are left out."]}}, "dielectric_response": {"method": "Perturbation theory in r²SCAN+rVV10 by our DFT code, on a shifted 2×2×2 mesh, with the ions' part from the harmonic modes at Γ. One soft mode can dominate that part in a cell.", "known_error": "These weren't themselves checked against measurements. In 356 oxide cells both constants were a median 2% above those of a method in VASP, whose static constant erred by about 25% against measured oxides. That one was 1.6 to 1.8 times too high for five of nine films with much La or Zr, and only 0.4 to 0.6 of the four highest measured constants, those of Nb₂O₅, SrTa₂O₆, LaLuO₃ and a bismuth borate.", "electronic_dielectric_constant": 3.03, "static_dielectric_constant": 11.2, "mean_born_charges_e": {"O": -1.82, "W": 5.45}}, "run_times": ["r²SCAN+rVV10 relaxation, perturbation theory with a field and Allen–Feldman sums in our DFT code (100 atoms): 1,970 s on 16 vCPUs (AMD EPYC)."]}